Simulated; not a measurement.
{"formula": "CaYO(BO3)", "space_group": "Pnma", "property": "band gap under pressure", "method": {"name": "r²SCAN, from cells of slightly less and more volume with the shape and atoms relaxed, at 0 K", "program": "dft", "known_error": "In our tests of r²SCAN on nine mostly stiff crystals without moments, the gap's dE/d ln V was on average 1.0 eV from the measured one and its dE/dP 7 meV per GPa, though a soft crystal's error per GPa can be many times that."}, "notes": ["The remaining notes are on the crystal's structure and ground state.", "The gap in r²SCAN is typically 20 to 30% too narrow, by our tests."], "structure": {"cell": {"a": 10.445, "b": 3.58, "c": 9.599}, "sites": [["Ca", "4c", 0.0834, 0.25, 0.1698], ["Y", "4c", 0.1126, 0.25, 0.5875], ["B", "4c", 0.1997, 0.25, 0.8685], ["O", "4c", 0.0065, 0.25, 0.3856], ["O", "4c", 0.0676, 0.25, 0.8511], ["O", "4c", 0.2511, 0.25, 0.0006], ["O", "4c", 0.2761, 0.25, 0.7502]], "relaxed_in": "r²SCAN", "starting_structure": "a calculated one from the Materials Project"}, "values": {"gap_slope_with_pressure_meV_per_GPa": 41.6, "gap_slope_with_log_volume_eV": -4.18, "least_direct_gap_slope_with_log_volume_eV": -4.18, "hydrostatic_bulk_modulus_GPa": 100}, "ground_state": {"method": "r²SCAN", "program": "dft", "energy_above_hull_meV_per_atom": 0, "band_gap_eV": 4.95, "magnetic_order": "none"}, "notes_on_the_results": {"notes": ["With 2% less and more volume (steps of 0.02 in ln V), and the shape and atoms relaxed, the pressure changes by +2.08 and −1.94 GPa, which is a bulk modulus of 100 GPa. Each 1% of volume changes a by 0.19%, b by 0.37% and c by 0.44%.", "The r²SCAN gap changes by +81 meV when squeezed and by −86 meV when stretched, so dE/d ln V is −4.18 eV and dE/dP is 41.6 meV per GPa.", "The gap stays direct, so the least direct gap has nearly the same slope."]}, "run_times": {"this_property": ["r²SCAN relaxation in a fixed cell, 8 runs (28 atoms, 108 k-points): from 17 s (1 step) to 27 s (6 steps) on 16 vCPUs (AMD EPYC), summing to 2.9 min.", "r²SCAN single point with band energies, 3 runs (28 atoms, 32 k-points, bands at 19 k-points): 8 to 10 s each on 16 vCPUs (AMD EPYC), summing to 27 s.", "Together these used 53 vCPU-minutes."]}}